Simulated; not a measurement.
{"material": "amorphous SiO₂/largely crystalline HfO₂ with an oxide layer of 75% Zr and 25% Nb", "family": "dipole layers between amorphous silica and largely crystalline hafnia", "design": {"dopant": "Nb", "codopant": "Zr", "share": 75}, "added_cations_1e14_per_cm2": {"Nb": 1.81, "Zr": 5.44}, "method": "Learned potentials made this structure. NEP89 quenched the two films, and PET-MAD relaxed them, and then, with every mass set to 25 u, melted the middle of the stack at 5000 K, held it at 3200 K for 4.5 ps, cooled it to 1400 K in 9 ps and then to 100 K, and relaxed it. r²SCAN at 500 eV (PAW, Γ point, dipole correction) then relaxed it for up to 12 steps, towards 0.12 eV/Å. Atoms tagged 0 stayed where the potentials put them, and those tagged 2 moved as one body. The undoped stacks' and crystalline oxides' values were calculated beforehand in the DFT code, with the same PAW files. A threshold shift is the vacuum step of a blank, which is the same stack with a layer of HfO₂, less this stack's.", "check_against_measurements": "This method missed its check: for six elements, differences between mean shifts were 0.32 V off, where 0.25 was allowed and predicting no change gives 0.44. That supports a large change's direction, and not its size. The other quantities are unchecked. No measured shift was compared for Nb. No measured shift was compared for Zr.", "limits": "There is no silicon channel, gate metal or fixed charge, and the layer was put at the interface by hand. The potentials have no explicit long-range electrostatics. PET-MAD's energies favour large dipoles more than r²SCAN's do, so it probably exaggerates differences between layers. The slab's free faces can set its gap. The melt's height is fixed by an assumed volume for each oxide, which the added thickness mostly repeats.", "note": "This is one small glass. Its step scatters from glass to glass by 0.6 to 1.2 V, depending on the layer, so only the mean of many is a prediction. A state's shares are as the DFT code divides it among the atoms, and another division would give other shares.", "zero_of_the_shifts": "The blank only adds HfO₂ to HfO₂, which should shift nothing, yet its vacuum step lies 0.26 ± 0.05 V from that of the stack with no layer, for an unknown cause. So the zero of these shifts is unsure by about that much, and those from the blank were mostly more negative than the measured ones. This layer's mean shift is negative from the blank and positive from the stack with no layer, so the calculation doesn't show which way it moves a threshold.", "threshold_shift_of_all_cells_V": {"mean": -0.087, "standard_error": 0.065, "cells": 128, "mean_from_the_stack_with_no_layer": 0.178}, "r2SCAN": {"vacuum_step_hafnia_less_silica_eV": -0.893, "slab_gap_eV": 3.662, "highest_filled_state_shares": {"O": 0.94, "Si": 0.0, "Hf": 0.04, "Zr": 0.02, "Nb": 0.0}, "lowest_empty_state_shares": {"O": 0.33, "Si": 0.01, "Hf": 0.01, "Zr": 0.3, "Nb": 0.35}, "threshold_shift_V": -0.058, "largest_force_left_eV_per_angstrom": 0.075, "dopants": {"Nb": {"effective_coordination_number": 4.19, "oxygen_bond_angstrom": 1.884, "share_of_its_oxygens_on_Si": 0.22, "share_of_its_oxygens_on_Hf": 0.22}, "Zr": {"effective_coordination_number": 4.82, "oxygen_bond_angstrom": 2.048, "share_of_its_oxygens_on_Si": 0.24, "share_of_its_oxygens_on_Hf": 0.52}}, "Si_O_Si_bridges": 44, "oxygens_on_one_Si": 8, "O_O_bonds": 0}, "structure_from_the_learned_potentials": {"cell_angstrom": [10.5, 10.5, 29.0], "elements": "O O O O Si O O Si O O O Si O O Si O O Si O O O O O O O O O O Si O Si O Si O O Si O Si O O O O Si O Si O O Si O O Si Si Si O O Si O O O O O Si Si O Si Si O Si Si Si O O O O O O O O O O Hf Hf Hf Hf Hf O Hf O O Hf Hf O O O O O O O O Hf O O O Hf Hf O Hf O O Hf Hf O Hf O O Hf O O O O O O Hf O O Hf Hf Hf O O Hf Hf Hf O Hf O O O O O O O O O O O Zr O O O Zr Nb O O Nb O Zr O Zr O O O O O Zr O Zr O O", "tags": "0100001010110000100011001011011001110111011010101010100011111110001101102121212122212111221212222211221212211112222121111221121121112222111112211111111111111111111111111", "positions_angstrom": [[1.927, 1.31, 7.535], [7.97, 2.68, 14.653], [3.949, 4.829, 5.764], [0.362, 1.265, 5.414], [1.901, 1.433, 5.902], [4.692, 8.739, 5.28], [6.788, 6.862, 12.002], [2.369, 4.428, 5.894], [2.172, 1.801, 12.332], [0.579, 6.617, 7.338], [1.056, 6.022, 11.64], [2.594, 5.401, 11.852], [9.398, 4.539, 7.115], [5.057, 4.369, 7.965], [8.849, 8.543, 5.96], [2.846, 0.21, 5.388], [0.949, 9.426, 11.954], [0.757, 1.27, 8.652], [10.086, 7.746, 5.239], [2.122, 8.178, 5.759], [7.155, 1.23, 10.742], [8.89, 5.368, 11.586], [7.41, 8.107, 5.327], [7.438, 3.297, 8.34], [5.25, 2.676, 9.781], [5.612, 6.641, 6.574], [4.918, 8.007, 9.533], [2.476, 8.411, 10.168], [5.364, 5.053, 6.534], [0.086, 3.588, 11.752], [3.69, 1.429, 12.949], [6.166, 9.104, 7.398], [8.04, 3.655, 6.863], [2.564, 3.986, 11.032], [10.485, 5.025, 9.43], [8.904, 8.219, 9.159], [9.86, 1.13, 7.847], [10.376, 10.017, 13.02], [4.664, 1.116, 11.711], [0.997, 2.352, 9.797], [2.357, 2.89, 5.341], [8.266, 9.549, 9.848], [7.504, 6.023, 10.852], [6.804, 4.389, 6.053], [1.494, 2.81, 11.255], [1.598, 4.3, 7.35], [2.466, 4.714, 16.443], [5.981, 8.136, 6.09], [4.329, 8.445, 12.158], [1.528, 5.65, 5.139], [5.562, 1.237, 10.391], [9.491, 1.085, 6.26], [6.095, 3.836, 9.089], [8.904, 10.156, 5.808], [3.611, 9.394, 7.586], [0.962, 7.053, 5.821], [4.215, 2.798, 13.767], [10.373, 8.063, 9.84], [8.056, 6.92, 9.634], [0.914, 10.38, 9.462], [6.566, 4.891, 10.222], [8.002, 10.429, 11.193], [3.849, 7.818, 10.757], [8.875, 8.168, 7.534], [4.966, 9.235, 8.477], [0.256, 5.11, 7.853], [3.67, 6.239, 11.014], [10.41, 5.08, 11.02], [3.306, 9.262, 5.986], [1.038, 9.075, 10.378], [5.19, 0.081, 9.343], [8.444, 2.309, 6.04], [2.406, 6.469, 23.799], [5.954, 2.683, 19.905], [2.402, 1.22, 23.801], [9.391, 2.621, 19.747], [5.904, 8.909, 23.857], [2.454, 2.728, 20.078], [4.151, 1.259, 21.847], [4.326, 5.456, 18.218], [9.405, 5.098, 22.327], [4.154, 2.513, 23.431], [0.655, 7.761, 23.429], [0.672, 0.942, 16.114], [7.653, 7.762, 23.429], [2.346, 0.125, 20.139], [0.45, 6.542, 19.737], [9.342, 0.078, 20.136], [7.653, 1.262, 21.846], [0.654, 2.511, 23.43], [0.708, 1.544, 19.735], [2.405, 8.91, 23.861], [9.69, 8.686, 13.7], [0.656, 3.983, 22.041], [0.65, 1.261, 21.845], [2.405, 3.661, 23.859], [9.403, 6.466, 23.799], [7.651, 6.512, 21.844], [9.725, 7.83, 16.757], [2.361, 9.544, 18.372], [5.902, 6.468, 23.799], [9.404, 3.657, 23.852], [2.244, 9.987, 16.413], [2.407, 10.348, 22.332], [9.298, 9.243, 18.302], [5.904, 1.22, 23.801], [5.904, 5.098, 22.328], [2.856, 5.206, 13.401], [9.337, 5.312, 20.223], [7.664, 6.656, 19.626], [4.165, 1.656, 19.743], [7.654, 9.235, 22.041], [5.904, 10.348, 22.331], [9.405, 8.906, 23.852], [5.905, 3.66, 23.856], [7.618, 1.447, 19.741], [4.152, 6.51, 21.842], [5.275, 9.409, 16.481], [5.96, 5.302, 20.151], [0.499, 0.208, 18.138], [9.656, 2.372, 16.59], [4.154, 3.983, 22.042], [4.154, 7.76, 23.429], [7.557, 0.14, 18.158], [3.806, 0.201, 13.959], [7.655, 2.513, 23.43], [5.814, 9.28, 18.47], [5.908, 4.106, 18.334], [4.154, 9.233, 22.042], [3.889, 8.283, 18.697], [2.475, 4.201, 18.381], [4.324, 6.644, 19.769], [9.406, 10.348, 22.329], [0.658, 9.234, 22.042], [2.405, 5.098, 22.329], [7.654, 3.984, 22.04], [5.898, 0.108, 20.156], [7.75, 5.202, 18.159], [5.942, 1.492, 15.573], [9.319, 7.828, 19.809], [0.963, 2.798, 18.139], [9.404, 1.216, 23.802], [0.653, 6.509, 21.844], [2.403, 5.622, 20.072], [4.128, 0.362, 18.184], [9.329, 0.329, 12.025], [2.224, 3.839, 14.814], [0.262, 3.815, 14.432], [8.97, 5.941, 14.648], [5.815, 4.234, 16.095], [7.926, 1.322, 16.361], [8.893, 7.754, 15.143], [5.968, 7.825, 19.977], [7.505, 8.152, 18.104], [6.006, 3.293, 14.59], [7.052, 9.668, 12.253], [6.067, 8.285, 13.097], [2.359, 1.972, 15.661], [8.981, 4.198, 13.714], [1.039, 8.165, 18.756], [4.148, 2.971, 18.137], [7.495, 2.665, 17.91], [0.489, 5.254, 18.216], [0.402, 0.471, 14.177], [9.479, 3.847, 18.161], [7.086, 8.107, 14.861], [4.132, 0.386, 15.968], [9.202, 10.281, 16.21], [6.836, 4.403, 13.356]]}, "structure_after_r2SCAN": {"cell_angstrom": [10.5, 10.5, 29.0], "elements": "O O O O Si O O Si O O O Si O O Si O O Si O O O O O O O O O O Si O Si O Si O O Si O Si O O O O Si O Si O O Si O O Si Si Si O O Si O O O O O Si Si O Si Si O Si Si Si O O O O O O O O O O Hf Hf Hf Hf Hf O Hf O O Hf Hf O O O O O O O O Hf O O O Hf Hf O Hf O O Hf Hf O Hf O O Hf O O O O O O Hf O O Hf Hf Hf O O Hf Hf Hf O Hf O O O O O O O O O O O Zr O O O Zr Nb O O Nb O Zr O Zr O O O O O Zr O Zr O O", "tags": "0100001010110000100011001011011001110111011010101010100011111110001101102121212122212111221212222211221212211112222121111221121121112222111112211111111111111111111111111", "positions_angstrom": [[1.927, 1.31, 7.535], [7.778, 2.431, 14.466], [3.949, 4.829, 5.764], [0.362, 1.265, 5.414], [1.901, 1.433, 5.902], [4.692, 8.739, 5.28], [6.653, 6.884, 11.995], [2.369, 4.428, 5.894], [1.944, 1.762, 12.268], [0.579, 6.617, 7.338], [0.99, 6.04, 11.63], [2.51, 5.365, 11.819], [9.398, 4.539, 7.115], [5.057, 4.369, 7.965], [8.849, 8.543, 5.96], [2.846, 0.21, 5.388], [0.948, 9.419, 11.934], [0.757, 1.27, 8.652], [10.086, 7.746, 5.239], [2.122, 8.178, 5.759], [7.003, 1.189, 10.884], [8.802, 5.43, 11.549], [7.41, 8.107, 5.327], [7.438, 3.297, 8.34], [5.238, 2.692, 9.787], [5.612, 6.641, 6.574], [4.879, 8.017, 9.537], [2.402, 8.332, 10.114], [5.364, 5.053, 6.534], [-0.057, 3.629, 11.707], [3.472, 1.297, 12.783], [6.166, 9.104, 7.398], [8.04, 3.655, 6.863], [2.432, 3.959, 10.989], [10.446, 5.069, 9.418], [8.798, 8.243, 9.16], [9.86, 1.13, 7.847], [10.282, 9.901, 12.956], [4.356, 0.995, 11.482], [0.837, 2.406, 9.747], [2.357, 2.89, 5.341], [8.054, 9.522, 9.848], [7.407, 6.069, 10.855], [6.804, 4.389, 6.053], [1.333, 2.82, 11.21], [1.598, 4.3, 7.35], [2.12, 4.441, 16.264], [5.981, 8.136, 6.09], [4.22, 8.35, 12.14], [1.528, 5.65, 5.139], [5.463, 1.228, 10.357], [9.491, 1.085, 6.26], [6.091, 3.84, 9.09], [8.904, 10.156, 5.808], [3.611, 9.394, 7.586], [0.962, 7.053, 5.821], [4.055, 2.649, 13.556], [10.266, 8.145, 9.847], [7.964, 6.932, 9.609], [0.967, 10.406, 9.474], [6.517, 4.901, 10.22], [7.832, 10.344, 11.242], [3.778, 7.756, 10.721], [8.875, 8.168, 7.534], [4.966, 9.235, 8.477], [0.256, 5.11, 7.853], [3.597, 6.172, 10.96], [10.314, 5.151, 11.002], [3.306, 9.262, 5.986], [1.006, 9.073, 10.36], [5.226, 0.115, 9.242], [8.444, 2.309, 6.04], [2.048, 6.062, 23.533], [5.592, 2.312, 19.72], [2.044, 0.813, 23.536], [9.117, 2.192, 19.467], [5.546, 8.502, 23.592], [2.103, 2.328, 19.866], [3.793, 0.853, 21.582], [3.938, 5.039, 18.001], [9.046, 4.691, 22.062], [3.796, 2.106, 23.166], [0.297, 7.355, 23.164], [0.512, 0.779, 16.074], [7.295, 7.355, 23.163], [2.061, -0.291, 19.868], [0.163, 6.087, 19.489], [8.928, -0.335, 19.87], [7.295, 0.855, 21.581], [0.296, 2.105, 23.164], [0.423, 1.11, 19.463], [2.046, 8.503, 23.595], [9.649, 8.501, 13.537], [0.297, 3.576, 21.776], [0.292, 0.854, 21.58], [2.046, 3.254, 23.593], [9.044, 6.059, 23.534], [7.293, 6.105, 21.579], [9.63, 7.56, 16.635], [2.11, 9.124, 18.101], [5.544, 6.062, 23.534], [9.046, 3.251, 23.587], [1.996, 9.751, 16.191], [2.048, 9.941, 22.067], [8.872, 8.974, 18.03], [5.546, 0.813, 23.536], [5.546, 4.692, 22.063], [2.736, 5.107, 13.362], [8.935, 4.895, 19.942], [7.324, 6.347, 19.392], [3.834, 1.248, 19.506], [7.295, 8.828, 21.776], [5.546, 9.942, 22.066], [9.046, 8.499, 23.587], [5.546, 3.253, 23.59], [7.257, 1.074, 19.504], [3.794, 6.103, 21.577], [5.056, 9.149, 16.066], [5.588, 4.96, 19.89], [0.188, -0.336, 17.954], [9.333, 2.108, 16.524], [3.796, 3.576, 21.776], [3.795, 7.354, 23.164], [7.193, -0.175, 17.876], [3.594, 0.029, 13.731], [7.296, 2.106, 23.164], [5.483, 8.91, 18.144], [5.531, 3.737, 18.136], [3.796, 8.826, 21.777], [3.696, 7.868, 18.225], [2.17, 3.757, 18.144], [3.935, 6.298, 19.488], [9.047, 9.941, 22.064], [0.3, 8.828, 21.777], [2.046, 4.691, 22.064], [7.295, 3.578, 21.775], [5.565, -0.28, 19.889], [7.361, 4.898, 17.915], [5.703, 1.289, 15.333], [9.087, 7.418, 19.419], [0.984, 2.056, 17.73], [9.046, 0.809, 23.536], [0.295, 6.102, 21.579], [2.083, 5.123, 19.868], [3.865, -0.052, 17.934], [9.228, 0.192, 11.958], [2.056, 3.589, 14.618], [0.093, 3.41, 14.33], [9.025, 5.688, 14.475], [5.557, 3.995, 15.911], [7.668, 1.042, 16.119], [8.9, 7.499, 14.966], [5.611, 7.469, 19.71], [7.172, 7.793, 17.841], [5.843, 3.107, 14.392], [6.915, 9.613, 12.358], [5.894, 8.233, 13.203], [2.248, 1.718, 15.424], [8.878, 3.938, 13.559], [1.175, 7.547, 18.731], [3.856, 2.539, 17.877], [7.116, 2.337, 17.729], [0.186, 4.652, 18.054], [0.19, 0.384, 14.12], [8.958, 3.587, 18.034], [7.088, 7.742, 14.788], [3.87, 0.183, 15.74], [8.897, 9.965, 16.009], [6.747, 4.247, 13.235]]}, "run_times": ["melt and quench of 2 cells with the learned potential PET-MAD, 64 runs (169 atoms): 2,537 to 5,374 s each on 4 vCPUs (AMD EPYC, Intel Xeon).", "r²SCAN relaxation, 128 runs (169 atoms): 93 to 1,081 s each on 16 vCPUs (AMD EPYC, Intel Xeon).", "HSE06 single point, 4 runs (169 atoms): 486 to 819 s each on 16 vCPUs (AMD EPYC, Intel Xeon)."]}